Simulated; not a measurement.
{"fragment": "MoOCl4", "formula": "MoOCl4", "covered_by": "O*, 12 in the cell, or 10.8 a nm²", "face": "Mo(321)", "about": "Part of a network of reactions for the thermal atomic layer deposition of Mo on itself. The slab was cut from the crystal at rev-vdW-DF2's lattice (a = 3.149 Å), and is 8.2 Å thick, with its lowest 45% of atoms held. It has narrow (110) terraces, between close-packed steps. In rev-vdW-DF2's tests of this slab with Cl, CO and an adatom, a finer k-mesh than the energies' moved an energy of adsorption by up to 0.02 eV (0.9%), a wider cell (where the site was the same) by 0.010 eV (0.5%), and more held layers by 0.007 eV (0.4%), where the percentages are of those energies' mean size.", "method": "Plane-wave PAW DFT in our DFT code. rev-vdW-DF2 made the structures and vibrations, from starts that learned potentials proposed, and r²SCAN+rVV10, optB88-vdW and RPBE are single points on those structures. optB88-vdW is close kin to rev-vdW-DF2, so their agreement shows little. RPBE has no dispersion, so it binds large fragments too weakly, to the slab and to each other. A star marks what is adsorbed. Energies are electronic, with no zero-point energy unless they say so. PET-MAD ran with D3 dispersion. The slab is Mo66, with its lowest 30 atoms held, in a cell of 1.11 nm² by 25 Å, with a dipole correction. Its k-mesh is 2×2 shifted for structures and 3×3 for energies, which are extrapolated from a Gaussian smearing of 0.2 eV. Each energy had a search for lower electronic states. rev-vdW-DF2's also tested for a magnet, and the other methods have spin only where it found one. In a bond or a structure the slab's atoms are marked (s) and the layer's (l), and z is from the slab's highest atom under the layer alone. Atoms count as bonded within 1.22 times the sum of their covalent radii plus 0.1 Å, and hollows of different stacking aren't told apart. Wavenumbers are with the slab held still, so by the reduced mass the stretch of a bond to one of its atoms is too low, by up to about half where that atom is much the lighter. The layer is held still too, so the stretch of a heavy atom's bond to one of its light atoms can be several times too low. The layer's copies are spectators, and whatever the equation names is added to them. Every structure has that same count, which stay whole on the slab but are arranged anew, and its energy is taken against the layer alone, as its own search arranged it, which needn't be the lowest way. What is added can squeeze the spectators into the rest of a small cell, which can cost more than on a wide face at this coverage. Only a metal atom that is added, bare or in a complex, may bond to spectators, and not if one of its ligands is their like. Any other bond to one counts as another species, and so as another step. Whether such a layer would form, or last at a process's temperature, isn't tested here.", "the_layer_alone_in_rev-vdW-DF2": {"copies_by_their_bonds": {"O to 3 Mo": 12}}, "known_errors": ["Against 9 binding energies of H, O and small molecules on Ru, Rh and Ir, derived from measurements, the mean absolute error was 0.33 eV (29% of the mean size) in rev-vdW-DF2, 0.49 (43%) in r²SCAN+rVV10, 0.33 (29%) in optB88-vdW and 0.29 (25%) in RPBE. In rev-vdW-DF2, all of them were too strong. RPBE's error is mostly that of NH₃ and two alkanes, which it binds too weakly or not at all. In rev-vdW-DF2, 7 differences between them of over 0.2 eV (0.61 on average) were 25% off, and 100% had the right sign. So rev-vdW-DF2 missed our pass mark (0.2 eV and 25%, with differences under 50% off and 85% right in sign). Trends between faces are barely tested. No measured case had a halogen, a precursor or a large ligand, or was on Mo or a compound.", "In all 26 whole reactions that were checked against tabulated enthalpies (of metal halides, carbonyls and RuO₄), all four methods put the way from the gaseous precursor to the film too far uphill, by a mean 1.6 to 1.9 eV a molecule (47% to 57% of the mean size). Their spread doesn't show this error, and how it's shared among the steps is unknown.", "That check is of clean faces. Among spectators only two values were checked, water's binding among O on Ru and CO's barrier to burning among O on Rh (with 0.44 of a layer, against the measured 0.5), and the mean absolute error was 0.18 eV (20% of the mean size) in rev-vdW-DF2, 0.33 (37%) in r²SCAN+rVV10, 0.18 (21%) in optB88-vdW and 0.27 (30%) in RPBE. These are too few for a pass.", "A lower arrangement may exist. A fragment that is no step's reactant has seldom had such a start.", "Of 161 random states and tops on covered faces, a search twice as long from another seed found one lower by over 0.1 eV for 29 (18%), by 1.12 eV at most, and only a higher one for 25. It found one for 1 of the 2 that had none.", "In 14 random cases with no spin in the narrower cells, VASP's r²SCAN+rVV10 gave the saddles' heights over their two ends within 0.008 eV of this program's on average (1.0% of their mean size), and 0.04 eV at worst."], "search": "The learned potential PET-MAD relaxed 56 starts, and then 48 changes to the lowest. The starts brought the free molecule down onto the layer or into a hole in it, or took its poses from the clean face, so a lower form may lie behind a barrier. Some were set aside, as it bonded to a spectator (11 starts); it broke up (3 starts). Another learned potential relaxed the lowest again. DFT relaxed 5 of the proposed structures.", "reaction": "MoOCl4(g) → MoOCl4*", "its_energy_eV": {"covered": {"rev-vdW-DF2": -3.37, "r²SCAN+rVV10": -3.86, "optB88-vdW": -3.35, "RPBE": -0.85, "range": "3.01 eV, 105% of their mean size (0.51 eV without RPBE)", "signs": "agree"}, "clean": {"rev-vdW-DF2": -6.87, "r²SCAN+rVV10": -7.59, "optB88-vdW": -6.79, "RPBE": -4.65}}, "rise_from_the_clean_face_eV": {"rev-vdW-DF2": 3.5, "r²SCAN+rVV10": 3.73, "optB88-vdW": 3.44, "RPBE": 3.8, "range": "0.36 eV, 10% of their mean size (0.29 eV without RPBE)", "signs": "agree"}, "in_rev-vdW-DF2": {"bonded": "Mo to 4 Mo; Cl to 2 Mo (×2); Cl to 3 Mo; O to 3 Mo", "bonded_on_the_clean_face": "Mo to 4 Mo; Cl to 2 Mo (×3); O to 3 Mo", "bonds_to_the_slab_Å": {"Mo1–Mo(s)": [2.68, 2.75, 3.09, 3.11], "Cl2–Mo(s)": [2.48, 2.52], "Cl3–Mo(s)": [2.45, 2.61, 2.85], "Cl5–Mo(s)": [2.46, 2.47], "O6–Mo(s)": [2.04, 2.05, 2.12]}, "own_bonds_Å": {"Mo1–Cl2": 2.49, "Mo1–Cl3": 2.47, "Mo1–Cl4": 2.36, "Mo1–Cl5": 2.54, "Mo1–O6": 2.36}, "bader_charge_e": -1.72, "bader_charges_e": {"Mo1": 1.12, "Cl2": -0.43, "Cl3": -0.44, "Cl4": -0.47, "Cl5": -0.43, "O6": -1.06}, "work_function_eV": {"the_layer_alone": 5.36, "with_it": 6.14}, "wavenumbers_cm-1": "73 93 127 129 146 159 168 183 244 255 264 275 287 302 315 337 476 522", "to_the_nearest_spectators_Å": ["O6–O(l) 2.66", "Cl5–O(l) 2.77", "Cl3–O(l) 2.87"], "structure_Å": "Mo1 0.00 0.00 1.05; Cl2 -0.05 -2.31 1.97; Cl3 2.46 0.03 1.28; Cl4 0.26 0.68 3.29; Cl5 -2.33 -0.45 1.95; O6 0.70 2.21 0.59; Mo(s) 0.52 -1.44 -1.64; Mo(s) -1.48 0.34 -1.67; Mo(s) 1.48 1.06 -0.91; Mo(s) -1.70 -1.95 0.10; Mo(s) 0.34 -3.85 0.07; Mo(s) 3.43 -0.84 -0.80; Mo(s) 4.31 1.88 0.15; Mo(s) -3.79 -0.08 0.01; Mo(s) -0.59 2.84 -0.87; Mo(s) 2.22 3.58 0.06; O(l) -1.15 4.13 0.56; O(l) -4.61 1.04 1.42; O(l) 4.82 -1.44 0.59"}, "doubts": ["Some of these results are doubtful; see the notes after them."], "notes_on_the_results": {"doubts": ["On PET-MAD 10 of 56 starts of MoOCl4* broke up, so it may split where it reaches the slab, as most of those starts put it in a ready hole in the layer. Its state is only the lowest that stayed whole.", "On PET-MAD 50 of 64 starts of MoOCl4* on the clean face broke up, so it may split as it lands. Its state is only the lowest that stayed whole."]}, "run_times": ["a search for a fragment's layers with the learned potential PET-MAD (92 atoms): 1,956 s on 16 vCPUs (AMD EPYC).", "anneals by molecular dynamics, and relaxations with a learned potential, and not DFT (78 atoms): 146 s on one shared H100.", "relaxations with a learned potential, and not DFT, 2 runs (78 to 84 atoms): 1 to 2 s each on one shared H100.", "rev-vdW-DF2 relaxation of a slab in our DFT code, 10 runs (78 to 84 atoms): 87 to 282 s each on 16 vCPUs (AMD EPYC, Intel Xeon).", "rev-vdW-DF2 single point on a slab in our DFT code, with a search for lower electronic states, 7 runs (78 to 84 atoms): 26 to 1,130 s each on 16 vCPUs (AMD EPYC, Intel Xeon).", "a search for a fragment's poses with the learned potential PET-MAD (72 atoms): 441 s on 16 vCPUs (AMD EPYC).", "a search for a fragment's poses among spectators with the learned potential PET-MAD (84 atoms): 670 s on 16 vCPUs (AMD EPYC).", "r²SCAN+rVV10 single point on a slab in our DFT code, with a search for lower electronic states, 4 runs (78 to 84 atoms): 201 to 3,506 s each on 16 vCPUs (AMD EPYC, Intel Xeon).", "optB88-vdW single point on a slab in our DFT code, with a search for lower electronic states, 4 runs (78 to 84 atoms): 74 to 974 s each on 16 vCPUs (AMD EPYC, Intel Xeon).", "RPBE single point on a slab in our DFT code, with a search for lower electronic states, 4 runs (78 to 84 atoms): 58 to 1,020 s each on 16 vCPUs (AMD EPYC, Intel Xeon).", "rev-vdW-DF2 force constants of an adsorbate by finite differences in our DFT code (84 atoms): 702 s on 16 vCPUs (Intel Xeon).", "rev-vdW-DF2 relaxation with a molecule's height held in our DFT code, with the learned potential PET-MAD choosing the steps, 2 runs (84 atoms): 349 to 729 s each on 16 vCPUs (AMD EPYC)."]}